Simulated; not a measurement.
{"formula": "RbY(TeO3)2", "space_group": "Pnma", "property": "the gap in a hybrid whose exact exchange follows the crystal's screening at every distance", "method": {"name": "a range-separated dielectric-dependent hybrid, starting from the crystal as relaxed in r²SCAN", "program": "dft", "run_in": "DD-RSH-CAM with spin–orbit coupling", "in_general": "DD-RSH-CAM (Chen et al., 2018, Phys. Rev. Materials 2, 073803) has full exact exchange at short range, and at long range a share 1/ε∞, by r²SCAN. Elements beyond Ni bring spin–orbit coupling, except beside some lanthanides. Zero-point motion is omitted. On 37 semiconductors without O or Cu, at measured cells, its mean error was 0.16 eV, and plain HSE06's 0.22. Many oxides' gaps are 0.5 to 1 eV too wide. The DFT code gives the permittivity, the screening and the levels. Our own scripts fit the range, and find the band edges, taking levels between the k-mesh's points from a like hybrid of shorter range."}, "notes": ["The DFT code calculated the crystal as relaxed in r²SCAN, with no atom moved, and made its orbitals self-consistent in the dielectric-dependent hybrid DD-RSH-CAM. Here its share of exact exchange falls from 100% at short range to 30.1% at long range, and the rest is PBE's. The share is half way down when two electrons are 0.37 Å apart."], "values": {"band_gap_by_DD-RSH-CAM_in_eV": 5.76, "excess_of_the_least_direct_gap_over_the_band_gap_by_DD-RSH-CAM_in_eV": 0, "electronic_permittivity_by_r²SCAN": 3.32, "inverse_range_of_the_screening_in_Å⁻¹": 1.3}, "structure": {"cell": {"a": 13.821, "b": 6.062, "c": 8.679}, "sites": [["Rb", "4c", 0.1338, 0.25, 0.0045], ["Y", "4c", 0.4073, 0.25, 0.7875], ["Te", "4c", 0.1954, 0.25, 0.506], ["Te", "4c", 0.4232, 0.25, 0.2165], ["O", "4c", 0.3273, 0.25, 0.5571], ["O", "4c", 0.4778, 0.25, 0.0203], ["O", "8d", 0.0081, 0.5143, 0.8003], ["O", "8d", 0.1985, 0.0131, 0.3691]], "relaxed_in": "r²SCAN", "starting_structure": "a measured one from the Crystallography Open Database"}, "notes_on_the_results": {"notes": ["The share at long range is the inverse of the electronic permittivity, which by perturbation theory in r²SCAN is 3.32, the mean of the principal values 3.21, 3.22 and 3.52.", "The inverse range, μ = 1.30 Å⁻¹, is fitted to the screening, as calculated at 1632 wavevectors in the random-phase approximation on r²SCAN's bands.", "Band gap in DD-RSH-CAM, with spin–orbit coupling: 5.76 eV, direct, at Γ. Without the coupling the band gap is 5.77 eV. The change that the coupling makes was found on a coarser k-mesh."]}, "run_times": {"this_calculation": ["r²SCAN DFPT permittivity and Born charges with their ground state (40 atoms, 12 k-points, further k-points of its own for the field's response): 29 s on 16 vCPUs (AMD EPYC).", "RPA@r²SCAN dielectric matrix at one q-point with its ground state (40 atoms, 2 k-points, 3,034 empty bands, 100 eV screening cutoff): 4.2 min on 16 vCPUs (AMD EPYC).", "DD-RSH-CAM single point (40 atoms, 8 k-points): 73 s on 32 vCPUs (AMD EPYC).", "DD-RSH-CAM single point (40 atoms, 6 k-points): 2.0 min on 16 vCPUs (AMD EPYC).", "DD-RSH-CAM's screened stand-in single point with band energies (40 atoms, 8 k-points, bands at 4 k-points): 2.2 min on 32 vCPUs (AMD EPYC).", "DD-RSH-CAM's screened stand-in single point with band energies (40 atoms, 6 k-points, bands at 6 k-points): 4.3 min on 16 vCPUs (AMD EPYC).", "r²SCAN+SOC single point with band energies (40 atoms, 12 k-points, with a search for the band edges over many further k-points): 24 s on 16 vCPUs (AMD EPYC).", "DD-RSH-CAM+SOC single point (40 atoms, 6 k-points): 8.2 min on 32 vCPUs (AMD EPYC).", "Together these used 9.2 vCPU-hours."]}}